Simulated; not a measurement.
{"formula": "RbSc3F10", "space_group": "Pmma", "property": "Seebeck coefficient against doping and temperature", "of": {"carriers": "electrons"}, "method": {"name": "Boltzmann equation at a constant relaxation time, on HSE06's bands with spin–orbit coupling, as our own script fitted them to its levels and r²SCAN's", "program": "The DFT code and BoltzTraP2 26.3.1", "known_error": "In our only tests with gaps over 1 eV in r²SCAN, on three oxides and TiCoSb, whose gaps reach 2.2 eV, it fell short of all 14 measured coefficients, typically by a third."}, "notes": ["BoltzTraP2 interpolated the bands from 118 k-points that symmetry leaves distinct, and misses further points near the edges by about 1 meV.", "Each mass is that of one parabolic band with as many electrons and the same conductivity or Seebeck coefficient.", "The values without an axis are for grains of all orientations side by side.", "While one sign of carrier conducts, the coefficient depends on how the relaxation time changes with energy, and not on its length. The second set of values has scattering in proportion to the density of states, which in doped crystals missed measurements by more, nearly always falling short, and sometimes had the wrong sign.", "Doping only moves the Fermi level in the static crystal's bands, which is crude at 10²¹ per cm³. Phonon drag and polarons are left out, and whether the crystal can be so doped or so heated isn't calculated.", "The remaining notes are on the crystal's structure and ground state.", "The gap of a halide in r²SCAN is typically 25 to 35% too narrow, by our tests."], "caution": "Some of these results are doubtful; see the notes after them.", "values": {"net_doping_per_cm3": [1e+18, 1e+19, 1e+20, 1e+21], "seebeck_coefficient_microvolt_per_K": {"300 K": [-655, -458, -269, -122], "600 K": [-768, -569, -373, -188], "900 K": [-811, -612, -414, -219]}, "seebeck_coefficient_with_scattering_by_density_of_states_microvolt_per_K": {"300 K": [-558, -361, -174, -59], "600 K": [-685, -487, -293, -131], "900 K": [-753, -554, -358, -176]}, "seebeck_coefficient_by_axis_microvolt_per_K": {"a": {"300 K": [-674, -477, -288, -137], "600 K": [-784, -586, -389, -200], "900 K": [-820, -621, -423, -226]}, "b": {"300 K": [-645, -447, -258, -106], "600 K": [-742, -543, -347, -159], "900 K": [-783, -584, -386, -191]}, "c": {"300 K": [-611, -413, -221, -60], "600 K": [-713, -515, -319, -144], "900 K": [-785, -587, -390, -208]}}, "conductivity_over_relaxation_time_1e18_per_ohm_m_s": {"300 K": [0.011, 0.11, 1.0, 8.6], "600 K": [0.0084, 0.084, 0.83, 7.7], "900 K": [0.0071, 0.071, 0.71, 6.7]}, "conductivity_over_relaxation_time_by_axis_1e18_per_ohm_m_s": {"a": {"300 K": [0.019, 0.19, 1.9, 18], "600 K": [0.018, 0.18, 1.8, 17], "900 K": [0.016, 0.16, 1.6, 15]}, "b": {"300 K": [0.0057, 0.057, 0.55, 4.2], "600 K": [0.0039, 0.039, 0.39, 3.3], "900 K": [0.0029, 0.029, 0.29, 2.6]}, "c": {"300 K": [0.0068, 0.068, 0.63, 3.3], "600 K": [0.0035, 0.035, 0.33, 2.4], "900 K": [0.0024, 0.024, 0.24, 2.0]}}, "fermi_level_above_the_conduction_band_bottom_eV": {"300 K": [-0.13, -0.07, 0.0, 0.09], "600 K": [-0.33, -0.21, -0.08, 0.05], "900 K": [-0.55, -0.37, -0.19, 0.0]}, "conductivity_mass_in_electron_masses": {"300 K": [2.7, 2.7, 2.8, 3.3], "600 K": [3.4, 3.4, 3.4, 3.7], "900 K": [4.0, 4.0, 4.0, 4.2]}, "seebeck_mass_in_electron_masses": {"300 K": [3.5, 3.5, 3.7, 4.6], "600 K": [4.2, 4.2, 4.2, 4.3], "900 K": [3.9, 3.9, 3.9, 3.8]}, "highest_power_factor_over_relaxation_time_1e10_W_per_m_K2_s": {"300 K": 13, "600 K": 27, "900 K": 32}, "doping_at_that_power_factor_per_cm3": {"300 K": 1e+21, "600 K": 1e+21, "900 K": 1e+21}, "seebeck_coefficient_at_that_power_factor_microvolt_per_K": {"300 K": -124, "600 K": -188, "900 K": -219}, "gap_of_these_bands_eV": 8.23}, "structure": {"cell": {"a": 7.921, "b": 7.587, "c": 6.605}, "sites": [["Rb", "2e", 0.25, 0, 0.0145], ["Sc", "2b", 0, 0.5, 0], ["Sc", "4h", 0, 0.2299, 0.5], ["F", "2d", 0, 0.5, 0.5], ["F", "2f", 0.25, 0.5, 0.0745], ["F", "4i", 0.0215, 0, 0.677], ["F", "4k", 0.25, 0.2193, 0.4381], ["F", "8l", 0.0467, 0.3044, 0.8024]], "relaxed_in": "r²SCAN", "starting_structure": "a calculated one from the Materials Cloud three-dimensional crystals database, as copied in the data set Massive Atomic Diversity"}, "ground_state": {"method": "r²SCAN", "program": "dft", "energy_above_hull_meV_per_atom": 2, "magnetic_order": "none"}, "notes_on_the_results": {"notes": ["The bands are r²SCAN's, corrected by a fit to HSE06's own levels at 38 k-points. Near the edges the fit misses a point that is left out of it by about 3 meV, on average.", "The bands have a gap of 8.23 eV, against a gap of 6.39 eV in r²SCAN with spin–orbit coupling.", "Within 0.3 eV of their bottom, the conduction bands have minima at the zone-boundary point k = (0, 0, 0.5) (one valley), at the zone-boundary point k = (0, 0.5, 0) (one valley, 0.05 eV higher), at the zone-boundary point k = (0, 0, 0.5) (one valley, 0.10 eV higher), at Γ (one valley, 0.21 eV higher) and further off at other points. Here k is in the reciprocal axes of the conventional cell. Valleys with a barrier of under 15 meV between them count as one.", "The highest power factor is sought among the dopings of 10¹⁷ to 10²¹ per cm³ that give the coefficient the carriers' own sign, and leave the Fermi level within 0.5 eV of the gap. At 600 and 900 K it is still rising at one of those limits."]}, "run_times": {"this_property": ["r²SCAN+SOC single point with band energies, 5 runs (28 atoms, 36 k-points): from 17 s (bands at 5 k-points) to 97 s (bands at 61 k-points) on 16 vCPUs (Intel Xeon), summing to 4.3 min.", "Gaussian-process model of a hybrid's correction to the bands, 3 runs: 2 to 3 s each on 4 vCPUs, summing to 7 s.", "HSE06+SOC single point with band energies, 5 runs (28 atoms, 3×3×3 k-mesh, bands at 6 k-points, light settings): 2.7 to 4.5 min each on 16 vCPUs (Intel Xeon), summing to 18 min.", "BoltzTraP2, band interpolation and Boltzmann transport (28 atoms, 34 bands, 118 irreducible k-points): 7 s on 4 vCPUs (Intel Xeon).", "BoltzTraP2, band interpolation and search for valleys (28 atoms, 34 bands, 118 irreducible k-points): 2 s on 4 vCPUs (Intel Xeon).", "Together these used 5.9 vCPU-hours."]}}